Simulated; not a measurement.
{"subject": "A step of wet etching: the Si–N bond of Si(NH₂)₂(OH)–NHSiH₃, attacked in water by HF₂⁻ with NH₄⁺, with 3 further water molecules", "context": "The cluster is a free molecule that stands for one site of silicon nitride, with no lattice to hold it. The etchant is met in buffered HF. Clusters and etchants are crossed systematically, so this needn't be a workable etch, and one step's rate isn't a film's etch rate.", "cluster_smiles": "N[Si:1](N)(O)[NH:2][SiH3]", "etchant_smiles": "[F-:3].F.[NH4+]", "numbered_atoms": "1 is the centre, 2 leaves it, and 3 or an atom like it attacks. Protons on N, O, S and halogens are free to move, so the names are of the starting forms.", "total_charge": 0, "method": {"search": "A learned potential (OrbMol-v2), with a correction for the solvent that we fitted to DFT, searched at random for the complexes, intermediates and saddles, with protons passing directly or by way of the other molecules. It kept only paths on which the named etchant breaks the named bond, though a water may bind the centre too, and which leave the cluster's other bonds whole. So an attack by another of the molecules, on another bond or on a capping group may be faster. Most of that search ran on a quicker network that we taught to copy the potential, which then refined the lowest. All structures are closed shells, so no path by way of radicals, or of the solid's own electrons and holes, was searched.", "structures_and_vibrations": "B3LYP-D4 in PySCF, in a C-PCM continuum of water with SMD's radii (but at least 2 Å for metals), then converged the lowest candidates, followed each saddle downhill to both its ends by relaxations in short steps, and gave the vibrations, by differences of its forces. Its basis is def2-SVP on H to F, and def2-TZVP on heavier atoms without the main groups' f functions, with diffuse functions on N, chalcogens and halogens. Every structure, vibration and energy here is from DFT or beyond. ", "energies": "Final energies are single points by PySCF, in the def2-TZVPD basis with density fitting, in SMD's continuum of water at 25 °C, with SMD18's radii for Br and I and at least 2 Å for each metal. Elements past Kr have def2's scalar-relativistic core potentials, and there is no other relativity, no spin–orbit coupling and no counterpoise correction. The second continuum is C-PCM, with 1.2 times the van der Waals radii (1.32 Å for H, and at least 2.4 Å for metals) and no surface tensions. The values in a vacuum are on the same structures. There most ions with two or more negative charges don't bind their last electrons, which only the basis holds in. CCSD(T) is a composite estimate of its basis limit in a vacuum, with ωB97M-V's solvation energy added: Hartree–Fock in quadruple zeta, MP2's correlation extrapolated from triple and quadruple zeta (both by PySCF), and Psi4's DLPNO-CCSD(T) less its local MP2 in triple zeta, with its normal cut-offs, but for a tight one on pairs and looser ones on triples. The bases are jun-cc-pV(n+d)Z for H, B to F and Al to Cl, cc-pwCVnZ for the d block, and aug-cc-pwCVnZ less its highest diffuse shell for the heavier p block, with core potentials from Cu on. The d block's outer cores and the heavier p block's d shells are correlated, and other cores are frozen. On 14 small reactions of ours, the local approximation was 0.014 eV (0.6% of their mean size) from canonical CCSD(T) on average, and at most 0.04 eV (3%), and bound every complex a little too weakly.", "charges_and_bond_orders": "Charges, Wiberg's bond orders (both in intrinsic atomic orbitals) and frontier levels are ωB97M-V's in SMD. Atoms are numbered by their lines in that point's own structure, and angles are in degrees.", "free_energies": "A free energy adds to each method's energy the zero-point and thermal terms of a rigid rotor and harmonic oscillator, with Grimme's free-rotor entropy for soft modes, at 1 mol/L. Each state is the lowest arrangement that was found for it, with no symmetry number or entropy of conformers, so values are for one bond. Changes of conformer and of hydrogen bonds, the moves of protons away from an intermediate's centre or within the reactants' and products' complexes, and a metal's uptake of water are all taken to be fast.", "barriers_and_rates": "The barrier is the largest rise in free energy along the path, from the separate reactants, their complex, or any intermediate that is reached before that rise's top. B3LYP-D4, with estimated thermal terms, judges which minima off the path are so reached. But where such a minimum seemed deep enough to raise the barrier, and its way in lay within about 30 kJ/mol of that top, ωB97M-V at 25 °C settles it for all methods. Every method's barrier is along the path that is lowest by ωB97M-V, which needn't be its own lowest. Rates are Eyring's, with no tunnelling or recrossing. The continuum is that of pure water at 25 °C at every temperature, which is a rough stand-in for a hot or concentrated bath, and its own entropy is counted in the energy. Bringing molecules together costs a gas's entropy here, so a barrier from the separate reactants probably grows too fast with temperature, by roughly 15 kJ/mol in 100 K, and these rates give no reliable activation energy."}, "known_errors": "These calculations missed their check against measurements, in every method. On 31 measured rates of molecules in water, ωB97M-V's barriers are 13 kJ/mol (17%) off on average, which is over a hundredfold in rate. It orders 49 of 53 clearly different pairs of molecules' rates rightly, but its differences are about as far off as the measured ones are large. Against 19 etch rates of Si, Ge and their compounds, each taken as one site's barrier, it's 27 kJ/mol (30%) off, and orders only 16 of 21 clear pairs rightly, so it doesn't predict selectivities. Its 22 activation energies are 30 kJ/mol (51%) too low on average. No molecule tested an oxidation, fluoride's attack on Si, or any bond of Si or Ge but Si–O, and nothing tested HfO₂, ZrO₂, a low-k film or any III–V compound but AlN. For Si–N bonds, ωB97M-V's barriers are 38 kJ/mol (40%) too low on average against six etch rates of silicon nitride, and they wrongly make it faster than silica in dilute HF. In our own tests, three new searches in place of the one, with an earlier and less thorough way of following them up, moved 102 barriers by 4 kJ/mol (6%) on average, 13 of them by over 10, and by at most 26. Converging and vibrating the structures again in a triple-zeta basis on every atom moved 21 smaller cases' barriers by 1.2 kJ/mol (1.4%) on average, and by at most 4. The forces leave out the grid's response. Adding it, on a finer grid, moved 34 structures' free energies by 0.3 kJ/mol on average (0.4% of a typical barrier), and by at most 3.", "separate_reactants": {"about": "The zero of every level is the cluster alone at 1 mol/L, and the etchant together with its waters at 1 mol/L, each in the continuum. That leaves out the coming together of HF₂⁻ and NH₄⁺ from a dilute bath, whose free energy is +11 kJ/mol by ωB97M-V at 1 mol/L, from three waters round each.", "cluster": {"centre": "Si2", "centre's_charge": 1.8, "centre's_neighbours": [{"atoms": "Si2–N5", "group": "NH(Si), which leaves", "length_ang": 1.723, "bond_order": 0.75, "charge": -1.21, "hydrogen_bonds_accepted": 0}, {"atoms": "Si2–N1", "group": "NH₂", "length_ang": 1.705, "bond_order": 0.84, "charge": -1.05, "hydrogen_bonds_accepted": 0, "angle_from_the_leaving_atom": 107}, {"atoms": "Si2–N3", "group": "NH₂", "length_ang": 1.713, "bond_order": 0.81, "charge": -1.06, "hydrogen_bonds_accepted": 0, "angle_from_the_leaving_atom": 121}, {"atoms": "Si2–O4", "group": "OH", "length_ang": 1.667, "bond_order": 0.7, "charge": -0.92, "hydrogen_bonds_accepted": 0, "angle_from_the_leaving_atom": 100}], "highest_filled_eV": -9.376, "lowest_empty_eV": 0.776}, "etchant_with_its_waters": {"molecules": "HF₂⁻ + NH₄⁺ + 3 H₂O", "highest_filled_eV": -11.541}}, "mechanism": "associative: the centre takes a new group, and the bond breaks afterwards", "lowest_path_found": [{"point": "the reactants' complex", "molecules": "Si₂H₁₀N₃O⁺ + 2 F⁻ + NH₄⁺ + 3 H₂O", "free_energy_at_25_C_kJ_per_mol": {"ωB97M-V": 5.0, "PBE0-D3(BJ)": -5.5, "r²SCAN-D4": -7.1, "LC-ωPBE-D3(BJ)": 0.6, "ωB97M-V in C-PCM": 8.9}, "energy_without_thermal_terms_by_ωB97M-V_kJ_per_mol": -68.1, "centre": "Si2", "centre's_charge": 1.83, "centre's_neighbours": [{"atoms": "Si2–N5", "group": "NH(Si), which leaves", "length_ang": 1.696, "bond_order": 0.82, "charge": -1.2, "hydrogen_bonds_accepted": 0}, {"atoms": "Si2–N1", "group": "NH₂", "length_ang": 1.691, "bond_order": 0.86, "charge": -1.05, "hydrogen_bonds_accepted": 0, "angle_from_the_leaving_atom": 110}, {"atoms": "Si2–N3", "group": "NH₃", "length_ang": 1.833, "bond_order": 0.55, "charge": -0.82, "hydrogen_bonds_accepted": 0, "angle_from_the_leaving_atom": 105}, {"atoms": "Si2–O4", "group": "OH", "length_ang": 1.622, "bond_order": 0.81, "charge": -0.92, "hydrogen_bonds_accepted": 1, "angle_from_the_leaving_atom": 114}]}, {"point": "saddle 1", "what": "Between the two ends of its descents, Si2–F7 forms.", "unstable_mode_per_cm": "126i", "that_mode_mostly_changes": ["Si2–F7"], "free_energy_at_25_C_kJ_per_mol": {"ωB97M-V": 25.7, "PBE0-D3(BJ)": 22.4, "r²SCAN-D4": 15.5, "LC-ωPBE-D3(BJ)": 23.9, "ωB97M-V in C-PCM": 34.5}, "energy_without_thermal_terms_by_ωB97M-V_kJ_per_mol": -49.8, "centre": "Si2", "centre's_charge": 1.81, "centre's_neighbours": [{"atoms": "Si2–N5", "group": "NH(Si), which leaves", "length_ang": 1.702, "bond_order": 0.81, "charge": -1.18, "hydrogen_bonds_accepted": 0}, {"atoms": "Si2–N1", "group": "NH₂", "length_ang": 1.717, "bond_order": 0.81, "charge": -1.01, "hydrogen_bonds_accepted": 1, "angle_from_the_leaving_atom": 125}, {"atoms": "Si2–N3", "group": "NH₃", "length_ang": 1.843, "bond_order": 0.55, "charge": -0.8, "hydrogen_bonds_accepted": 0, "angle_from_the_leaving_atom": 110}, {"atoms": "Si2–O4", "group": "OH", "length_ang": 1.651, "bond_order": 0.74, "charge": -0.94, "hydrogen_bonds_accepted": 0, "angle_from_the_leaving_atom": 101}, {"atoms": "Si2–F7", "group": "F", "length_ang": 2.433, "bond_order": 0.14, "charge": -0.7, "hydrogen_bonds_accepted": 2, "angle_from_the_leaving_atom": 81}]}, {"point": "intermediate 1", "what": "an adduct", "molecules": "Si₂H₁₀N₃OF + F⁻ + NH₄⁺ + 3 H₂O", "free_energy_at_25_C_kJ_per_mol": {"ωB97M-V": -31.1, "PBE0-D3(BJ)": -32.1, "r²SCAN-D4": -40.1, "LC-ωPBE-D3(BJ)": -30.6, "ωB97M-V in C-PCM": -26.6}, "energy_without_thermal_terms_by_ωB97M-V_kJ_per_mol": -114.4, "centre": "Si2", "centre's_charge": 1.8, "centre's_neighbours": [{"atoms": "Si2–N5", "group": "NH(Si), which leaves", "length_ang": 1.737, "bond_order": 0.76, "charge": -1.18, "hydrogen_bonds_accepted": 0}, {"atoms": "Si2–N1", "group": "NH₂", "length_ang": 1.749, "bond_order": 0.74, "charge": -1.02, "hydrogen_bonds_accepted": 1, "angle_from_the_leaving_atom": 125}, {"atoms": "Si2–N3", "group": "NH₃", "length_ang": 2.006, "bond_order": 0.42, "charge": -0.78, "hydrogen_bonds_accepted": 0, "angle_from_the_leaving_atom": 90}, {"atoms": "Si2–O4", "group": "OH", "length_ang": 1.676, "bond_order": 0.69, "charge": -0.9, "hydrogen_bonds_accepted": 1, "angle_from_the_leaving_atom": 119}, {"atoms": "Si2–F7", "group": "F", "length_ang": 1.72, "bond_order": 0.47, "charge": -0.64, "hydrogen_bonds_accepted": 0, "angle_from_the_leaving_atom": 90}]}, {"point": "saddle 2", "what": "Between the two ends of its descents, H25 moves from N9 to N1.", "unstable_mode_per_cm": "1028i", "that_mode_mostly_changes": ["N9–H25", "N1–H25"], "free_energy_at_25_C_kJ_per_mol": {"ωB97M-V": -17.2, "PBE0-D3(BJ)": -22.6, "r²SCAN-D4": -33.3, "LC-ωPBE-D3(BJ)": -19.7, "ωB97M-V in C-PCM": -8.6}, "energy_without_thermal_terms_by_ωB97M-V_kJ_per_mol": -83.4, "centre": "Si2", "centre's_charge": 1.83, "centre's_neighbours": [{"atoms": "Si2–N5", "group": "NH(Si), which leaves", "length_ang": 1.726, "bond_order": 0.79, "charge": -1.18, "hydrogen_bonds_accepted": 0}, {"atoms": "Si2–N1", "group": "NH₃", "length_ang": 1.815, "bond_order": 0.6, "charge": -0.89, "hydrogen_bonds_accepted": 0, "angle_from_the_leaving_atom": 121}, {"atoms": "Si2–N3", "group": "NH₃", "length_ang": 1.981, "bond_order": 0.44, "charge": -0.79, "hydrogen_bonds_accepted": 0, "angle_from_the_leaving_atom": 90}, {"atoms": "Si2–O4", "group": "OH", "length_ang": 1.657, "bond_order": 0.75, "charge": -0.93, "hydrogen_bonds_accepted": 0, "angle_from_the_leaving_atom": 125}, {"atoms": "Si2–F7", "group": "F", "length_ang": 1.714, "bond_order": 0.48, "charge": -0.64, "hydrogen_bonds_accepted": 0, "angle_from_the_leaving_atom": 91}], "other_changing_bonds": [{"atoms": "N1–H25", "length_ang": 1.261, "bond_order": 0.47}, {"atoms": "N9–H25", "length_ang": 1.352, "bond_order": 0.4}], "other_imaginary_modes_counted_as_real_per_cm": ["49i"]}, {"point": "intermediate 2", "what": "an adduct", "molecules": "Si₂H₁₁N₃OF⁺ + F⁻ + NH₃ + 3 H₂O", "free_energy_at_25_C_kJ_per_mol": {"ωB97M-V": -23.1, "PBE0-D3(BJ)": -24.5, "r²SCAN-D4": -29.1, "LC-ωPBE-D3(BJ)": -24.1, "ωB97M-V in C-PCM": -16.8}, "energy_without_thermal_terms_by_ωB97M-V_kJ_per_mol": -97.0, "centre": "Si2", "centre's_charge": 1.84, "centre's_neighbours": [{"atoms": "Si2–N5", "group": "NH(Si), which leaves", "length_ang": 1.718, "bond_order": 0.8, "charge": -1.18, "hydrogen_bonds_accepted": 0}, {"atoms": "Si2–N1", "group": "NH₃", "length_ang": 1.946, "bond_order": 0.46, "charge": -0.79, "hydrogen_bonds_accepted": 0, "angle_from_the_leaving_atom": 92}, {"atoms": "Si2–N3", "group": "NH₃", "length_ang": 1.836, "bond_order": 0.56, "charge": -0.82, "hydrogen_bonds_accepted": 0, "angle_from_the_leaving_atom": 116}, {"atoms": "Si2–O4", "group": "OH", "length_ang": 1.669, "bond_order": 0.74, "charge": -0.91, "hydrogen_bonds_accepted": 0, "angle_from_the_leaving_atom": 128}, {"atoms": "Si2–F7", "group": "F", "length_ang": 1.713, "bond_order": 0.49, "charge": -0.63, "hydrogen_bonds_accepted": 0, "angle_from_the_leaving_atom": 91}]}, {"point": "saddle 3", "what": "Between the two ends of its descents, Si2–F8 forms.", "unstable_mode_per_cm": "144i", "that_mode_mostly_changes": ["Si2–F8"], "free_energy_at_25_C_kJ_per_mol": {"ωB97M-V": 5.1, "PBE0-D3(BJ)": 13.9, "r²SCAN-D4": 2.6, "LC-ωPBE-D3(BJ)": 8.4, "ωB97M-V in C-PCM": 22.8}, "energy_without_thermal_terms_by_ωB97M-V_kJ_per_mol": -68.8, "centre": "Si2", "centre's_charge": 1.83, "centre's_neighbours": [{"atoms": "Si2–N5", "group": "NH(Si), which leaves", "length_ang": 1.736, "bond_order": 0.77, "charge": -1.16, "hydrogen_bonds_accepted": 0}, {"atoms": "Si2–N1", "group": "NH₃", "length_ang": 1.92, "bond_order": 0.49, "charge": -0.76, "hydrogen_bonds_accepted": 0, "angle_from_the_leaving_atom": 152}, {"atoms": "Si2–N3", "group": "NH₃", "length_ang": 1.919, "bond_order": 0.49, "charge": -0.77, "hydrogen_bonds_accepted": 0, "angle_from_the_leaving_atom": 93}, {"atoms": "Si2–O4", "group": "OH", "length_ang": 1.68, "bond_order": 0.68, "charge": -0.94, "hydrogen_bonds_accepted": 0, "angle_from_the_leaving_atom": 111}, {"atoms": "Si2–F7", "group": "F", "length_ang": 1.697, "bond_order": 0.51, "charge": -0.62, "hydrogen_bonds_accepted": 0, "angle_from_the_leaving_atom": 91}, {"atoms": "Si2–F8", "group": "F", "length_ang": 2.505, "bond_order": 0.12, "charge": -0.7, "hydrogen_bonds_accepted": 2, "angle_from_the_leaving_atom": 83}]}, {"point": "intermediate 3", "what": "an adduct", "molecules": "Si₂H₁₁N₃OF₂ + NH₃ + 3 H₂O", "free_energy_at_25_C_kJ_per_mol": {"ωB97M-V": -47.6, "PBE0-D3(BJ)": -40.2, "r²SCAN-D4": -51.3, "LC-ωPBE-D3(BJ)": -44.0, "ωB97M-V in C-PCM": -42.5}, "energy_without_thermal_terms_by_ωB97M-V_kJ_per_mol": -127.8, "centre": "Si2", "centre's_charge": 1.83, "centre's_neighbours": [{"atoms": "Si2–N5", "group": "NH(Si), which leaves", "length_ang": 1.818, "bond_order": 0.61, "charge": -1.17, "hydrogen_bonds_accepted": 1}, {"atoms": "Si2–N1", "group": "NH₃", "length_ang": 1.969, "bond_order": 0.44, "charge": -0.75, "hydrogen_bonds_accepted": 0, "angle_from_the_leaving_atom": 94}, {"atoms": "Si2–N3", "group": "NH₃", "length_ang": 1.948, "bond_order": 0.46, "charge": -0.75, "hydrogen_bonds_accepted": 0, "angle_from_the_leaving_atom": 95}, {"atoms": "Si2–O4", "group": "OH", "length_ang": 1.744, "bond_order": 0.57, "charge": -0.9, "hydrogen_bonds_accepted": 1, "angle_from_the_leaving_atom": 90}, {"atoms": "Si2–F7", "group": "F", "length_ang": 1.733, "bond_order": 0.48, "charge": -0.64, "hydrogen_bonds_accepted": 1, "angle_from_the_leaving_atom": 178}, {"atoms": "Si2–F8", "group": "F", "length_ang": 1.714, "bond_order": 0.49, "charge": -0.66, "hydrogen_bonds_accepted": 0, "angle_from_the_leaving_atom": 90}]}, {"point": "saddle 4", "what": "Between the two ends of its descents, H30 moves from O12 to N5.", "unstable_mode_per_cm": "770i", "that_mode_mostly_changes": ["O12–H30", "N5–H30"], "free_energy_at_25_C_kJ_per_mol": {"ωB97M-V": -21.2, "PBE0-D3(BJ)": -21.6, "r²SCAN-D4": -34.8, "LC-ωPBE-D3(BJ)": -22.6, "ωB97M-V in C-PCM": -13.0}, "energy_without_thermal_terms_by_ωB97M-V_kJ_per_mol": -95.9, "centre": "Si2", "centre's_charge": 1.84, "centre's_neighbours": [{"atoms": "Si2–N5", "group": "NH₂(Si), which leaves", "length_ang": 1.89, "bond_order": 0.52, "charge": -1.02, "hydrogen_bonds_accepted": 0}, {"atoms": "Si2–N1", "group": "NH₃", "length_ang": 1.964, "bond_order": 0.46, "charge": -0.76, "hydrogen_bonds_accepted": 0, "angle_from_the_leaving_atom": 89}, {"atoms": "Si2–N3", "group": "NH₃", "length_ang": 1.959, "bond_order": 0.45, "charge": -0.78, "hydrogen_bonds_accepted": 0, "angle_from_the_leaving_atom": 91}, {"atoms": "Si2–O4", "group": "OH", "length_ang": 1.717, "bond_order": 0.62, "charge": -0.93, "hydrogen_bonds_accepted": 0, "angle_from_the_leaving_atom": 89}, {"atoms": "Si2–F7", "group": "F", "length_ang": 1.704, "bond_order": 0.51, "charge": -0.65, "hydrogen_bonds_accepted": 0, "angle_from_the_leaving_atom": 176}, {"atoms": "Si2–F8", "group": "F", "length_ang": 1.708, "bond_order": 0.5, "charge": -0.63, "hydrogen_bonds_accepted": 1, "angle_from_the_leaving_atom": 91}], "other_changing_bonds": [{"atoms": "N5–H30", "length_ang": 1.212, "bond_order": 0.51}, {"atoms": "O12–H30", "length_ang": 1.32, "bond_order": 0.34}], "other_imaginary_modes_counted_as_real_per_cm": ["30i"]}, {"point": "intermediate 4", "what": "an adduct", "molecules": "Si₂H₁₂N₃OF₂⁺ + NH₃ + OH⁻ + 2 H₂O", "free_energy_at_25_C_kJ_per_mol": {"ωB97M-V": -22.7, "PBE0-D3(BJ)": -19.7, "r²SCAN-D4": -32.4, "LC-ωPBE-D3(BJ)": -24.3, "ωB97M-V in C-PCM": -14.4}, "energy_without_thermal_terms_by_ωB97M-V_kJ_per_mol": -101.2, "centre": "Si2", "centre's_charge": 1.85, "centre's_neighbours": [{"atoms": "Si2–N5", "group": "NH₂(Si), which leaves", "length_ang": 1.929, "bond_order": 0.47, "charge": -0.98, "hydrogen_bonds_accepted": 0}, {"atoms": "Si2–N1", "group": "NH₃", "length_ang": 1.966, "bond_order": 0.46, "charge": -0.76, "hydrogen_bonds_accepted": 0, "angle_from_the_leaving_atom": 88}, {"atoms": "Si2–N3", "group": "NH₃", "length_ang": 1.927, "bond_order": 0.47, "charge": -0.79, "hydrogen_bonds_accepted": 0, "angle_from_the_leaving_atom": 88}, {"atoms": "Si2–O4", "group": "OH", "length_ang": 1.722, "bond_order": 0.62, "charge": -0.93, "hydrogen_bonds_accepted": 0, "angle_from_the_leaving_atom": 92}, {"atoms": "Si2–F7", "group": "F", "length_ang": 1.701, "bond_order": 0.51, "charge": -0.65, "hydrogen_bonds_accepted": 0, "angle_from_the_leaving_atom": 173}, {"atoms": "Si2–F8", "group": "F", "length_ang": 1.693, "bond_order": 0.52, "charge": -0.64, "hydrogen_bonds_accepted": 0, "angle_from_the_leaving_atom": 90}]}, {"point": "saddle 5", "what": "Between the two ends of its descents, H27 moves from O4 to O10.", "unstable_mode_per_cm": "840i", "that_mode_mostly_changes": ["O10–H27", "O4–H27"], "free_energy_at_25_C_kJ_per_mol": {"ωB97M-V": -14.2, "PBE0-D3(BJ)": -11.5, "r²SCAN-D4": -28.3, "LC-ωPBE-D3(BJ)": -14.8, "ωB97M-V in C-PCM": -2.0}, "energy_without_thermal_terms_by_ωB97M-V_kJ_per_mol": -83.1, "centre": "Si2", "centre's_charge": 1.84, "centre's_neighbours": [{"atoms": "Si2–N5", "group": "NH₂(Si), which leaves", "length_ang": 1.964, "bond_order": 0.45, "charge": -0.93, "hydrogen_bonds_accepted": 0}, {"atoms": "Si2–N1", "group": "NH₃", "length_ang": 1.964, "bond_order": 0.44, "charge": -0.77, "hydrogen_bonds_accepted": 0, "angle_from_the_leaving_atom": 90}, {"atoms": "Si2–N3", "group": "NH₃", "length_ang": 1.947, "bond_order": 0.46, "charge": -0.75, "hydrogen_bonds_accepted": 0, "angle_from_the_leaving_atom": 173}, {"atoms": "Si2–O4", "group": "OH", "length_ang": 1.661, "bond_order": 0.73, "charge": -1.03, "hydrogen_bonds_accepted": 1, "angle_from_the_leaving_atom": 94}, {"atoms": "Si2–F7", "group": "F", "length_ang": 1.7, "bond_order": 0.51, "charge": -0.65, "hydrogen_bonds_accepted": 0, "angle_from_the_leaving_atom": 90}, {"atoms": "Si2–F8", "group": "F", "length_ang": 1.733, "bond_order": 0.47, "charge": -0.64, "hydrogen_bonds_accepted": 0, "angle_from_the_leaving_atom": 87}], "other_changing_bonds": [{"atoms": "O4–H27", "length_ang": 1.211, "bond_order": 0.43}, {"atoms": "O10–H27", "length_ang": 1.213, "bond_order": 0.43}]}, {"point": "intermediate 5", "what": "an adduct", "molecules": "Si₂H₁₁N₃OF₂ + NH₃ + 3 H₂O", "free_energy_at_25_C_kJ_per_mol": {"ωB97M-V": -16.7, "PBE0-D3(BJ)": -11.5, "r²SCAN-D4": -26.7, "LC-ωPBE-D3(BJ)": -16.0, "ωB97M-V in C-PCM": -4.5}, "energy_without_thermal_terms_by_ωB97M-V_kJ_per_mol": -89.2, "centre": "Si2", "centre's_charge": 1.83, "centre's_neighbours": [{"atoms": "Si2–N5", "group": "NH₂(Si), which leaves", "length_ang": 1.996, "bond_order": 0.42, "charge": -0.95, "hydrogen_bonds_accepted": 0}, {"atoms": "Si2–N1", "group": "NH₃", "length_ang": 1.957, "bond_order": 0.44, "charge": -0.75, "hydrogen_bonds_accepted": 0, "angle_from_the_leaving_atom": 89}, {"atoms": "Si2–N3", "group": "NH₃", "length_ang": 1.953, "bond_order": 0.45, "charge": -0.76, "hydrogen_bonds_accepted": 0, "angle_from_the_leaving_atom": 90}, {"atoms": "Si2–O4", "group": "O", "length_ang": 1.641, "bond_order": 0.79, "charge": -1.11, "hydrogen_bonds_accepted": 2, "angle_from_the_leaving_atom": 92}, {"atoms": "Si2–F7", "group": "F", "length_ang": 1.708, "bond_order": 0.5, "charge": -0.65, "hydrogen_bonds_accepted": 0, "angle_from_the_leaving_atom": 171}, {"atoms": "Si2–F8", "group": "F", "length_ang": 1.745, "bond_order": 0.46, "charge": -0.64, "hydrogen_bonds_accepted": 0, "angle_from_the_leaving_atom": 84}], "imaginary_modes_counted_as_real_per_cm": ["9i"]}, {"point": "saddle 6", "what": "Between the two ends of its descents, Si2–N5 breaks.", "unstable_mode_per_cm": "85i", "that_mode_mostly_changes": ["Si2–N5"], "free_energy_at_25_C_kJ_per_mol": {"ωB97M-V": -6.5, "PBE0-D3(BJ)": 0.6, "r²SCAN-D4": -14.2, "LC-ωPBE-D3(BJ)": -0.1, "ωB97M-V in C-PCM": 1.8}, "energy_without_thermal_terms_by_ωB97M-V_kJ_per_mol": -77.2, "centre": "Si2", "centre's_charge": 1.86, "centre's_neighbours": [{"atoms": "Si2–N5", "group": "NH₂(Si), which leaves", "length_ang": 2.541, "bond_order": 0.17, "charge": -0.98, "hydrogen_bonds_accepted": 0}, {"atoms": "Si2–N1", "group": "NH₃", "length_ang": 1.941, "bond_order": 0.47, "charge": -0.75, "hydrogen_bonds_accepted": 0, "angle_from_the_leaving_atom": 79}, {"atoms": "Si2–N3", "group": "NH₃", "length_ang": 1.9, "bond_order": 0.5, "charge": -0.77, "hydrogen_bonds_accepted": 0, "angle_from_the_leaving_atom": 82}, {"atoms": "Si2–O4", "group": "O", "length_ang": 1.612, "bond_order": 0.88, "charge": -1.1, "hydrogen_bonds_accepted": 2, "angle_from_the_leaving_atom": 177}, {"atoms": "Si2–F7", "group": "F", "length_ang": 1.685, "bond_order": 0.52, "charge": -0.64, "hydrogen_bonds_accepted": 0, "angle_from_the_leaving_atom": 76}, {"atoms": "Si2–F8", "group": "F", "length_ang": 1.688, "bond_order": 0.51, "charge": -0.63, "hydrogen_bonds_accepted": 0, "angle_from_the_leaving_atom": 78}]}, {"point": "the products' complex", "molecules": "SiH₆N₂OF₂ + SiH₅N + NH₃ + 3 H₂O", "free_energy_at_25_C_kJ_per_mol": {"ωB97M-V": -54.7, "PBE0-D3(BJ)": -50.8, "r²SCAN-D4": -60.7, "LC-ωPBE-D3(BJ)": -47.4, "ωB97M-V in C-PCM": -48.9}, "energy_without_thermal_terms_by_ωB97M-V_kJ_per_mol": -129.2, "centre": "Si2", "centre's_charge": 1.92, "centre's_neighbours": [{"atoms": "Si2–N5", "group": "NH₂(Si), which leaves", "length_ang": 5.416, "bond_order": 0, "charge": -1.01, "hydrogen_bonds_accepted": 1}, {"atoms": "Si2–N1", "group": "NH₂", "length_ang": 1.722, "bond_order": 0.79, "charge": -1.03, "hydrogen_bonds_accepted": 1}, {"atoms": "Si2–N3", "group": "NH₃", "length_ang": 1.953, "bond_order": 0.44, "charge": -0.77, "hydrogen_bonds_accepted": 0}, {"atoms": "Si2–O4", "group": "OH", "length_ang": 1.675, "bond_order": 0.69, "charge": -0.89, "hydrogen_bonds_accepted": 1}, {"atoms": "Si2–F7", "group": "F", "length_ang": 1.646, "bond_order": 0.58, "charge": -0.61, "hydrogen_bonds_accepted": 0}, {"atoms": "Si2–F8", "group": "F", "length_ang": 1.696, "bond_order": 0.52, "charge": -0.64, "hydrogen_bonds_accepted": 0}]}], "other_minima": [{"point": "intermediate 6", "what": "an adduct", "molecules": "Si₂H₁₀N₃OF + F⁻ + NH₄⁺ + 3 H₂O", "free_energy_at_25_C_kJ_per_mol": {"ωB97M-V": -6.3, "PBE0-D3(BJ)": -11.8, "r²SCAN-D4": -22.5, "LC-ωPBE-D3(BJ)": -9.3, "ωB97M-V in C-PCM": 6.2}, "energy_without_thermal_terms_by_ωB97M-V_kJ_per_mol": -97.2, "centre": "Si2", "centre's_charge": 1.81, "centre's_neighbours": [{"atoms": "Si2–N5", "group": "NH(Si), which leaves", "length_ang": 1.737, "bond_order": 0.75, "charge": -1.19, "hydrogen_bonds_accepted": 0}, {"atoms": "Si2–N1", "group": "NH₃", "length_ang": 2.027, "bond_order": 0.39, "charge": -0.76, "hydrogen_bonds_accepted": 0, "angle_from_the_leaving_atom": 91}, {"atoms": "Si2–N3", "group": "NH₃", "length_ang": 1.959, "bond_order": 0.45, "charge": -0.78, "hydrogen_bonds_accepted": 0, "angle_from_the_leaving_atom": 91}, {"atoms": "Si2–O4", "group": "O", "length_ang": 1.594, "bond_order": 0.94, "charge": -1.11, "hydrogen_bonds_accepted": 2, "angle_from_the_leaving_atom": 125}, {"atoms": "Si2–F8", "group": "F", "length_ang": 1.661, "bond_order": 0.55, "charge": -0.62, "hydrogen_bonds_accepted": 0, "angle_from_the_leaving_atom": 116}]}], "net_reaction": {"about": "That bond's reaction with the neutral reagent, between separate molecules in the continuum with no explicit water, each at 1 mol/L but for water, which is pure. Against eight measured equilibria, ωB97M-V's net reactions are 28 kJ/mol (109%) too favourable for the four in which HF replaces a borate's OH, and 6 (47%) off on average for the rest. Against the NBS tables (Wagman et al., J. Phys. Chem. Ref. Data 11, Suppl. 2, 1982), ωB97M-V in SMD hydrates a lone HF 14 kJ/mol (43%) too weakly, and a water 4 kJ/mol (16%) too strongly, which by itself makes the side with HF too high.", "smiles": "F + N[Si](N)(O)N[SiH3] >> N[SiH3] + N[Si](N)(O)F", "free_energy_at_25_C_kJ_per_mol": {"ωB97M-V": -82.7, "PBE0-D3(BJ)": -78.6, "r²SCAN-D4": -87.0, "LC-ωPBE-D3(BJ)": -78.6, "CCSD(T)": -80.7, "ωB97M-V in C-PCM": -83.0}, "energy_without_thermal_terms_by_ωB97M-V_kJ_per_mol": -74.8}, "other_saddles_or_held_points": {"about": "These are the structures' own B3LYP-D4 energies, with no thermal terms, above the reactants' complex. None is on the paths above.", "list": [{"between": ["the products' complex", "an adduct"], "is_a_saddle": true, "energy_kJ_per_mol": 22.4, "changing_bonds_ang": ["Si–N 2.45"]}, {"between": ["an adduct", "an adduct"], "is_a_saddle": true, "energy_kJ_per_mol": 23.7, "changing_bonds_ang": ["O–H 1.21", "N–H 1.29"]}, {"between": ["intermediate 4", "an adduct"], "is_a_saddle": true, "energy_kJ_per_mol": 24.0, "changing_bonds_ang": ["N–H 1.27", "O–H 1.24"]}, {"between": ["intermediate 4", "a side reaction's product"], "is_a_saddle": true, "energy_kJ_per_mol": 26.6, "changing_bonds_ang": ["O–Si 2.67", "O–H 1.18", "O–H 1.25"]}, {"between": ["intermediate 3", "an adduct"], "is_a_saddle": true, "energy_kJ_per_mol": 31.0, "changing_bonds_ang": ["O–H 1.28", "O–H 1.15", "O–H 1.77"]}, {"between": ["intermediate 6", "intermediate 2"], "is_a_saddle": true, "energy_kJ_per_mol": 41.0, "changing_bonds_ang": ["O–H 1.37", "F–H 1.09", "O–H 1.09", "O–H 1.27"]}, {"between": ["the products' complex", "an adduct"], "is_a_saddle": true, "energy_kJ_per_mol": 42.7, "changing_bonds_ang": ["Si–N 3.09"]}, {"between": ["the products' complex", "intermediate 4"], "is_a_saddle": true, "energy_kJ_per_mol": 44.5, "changing_bonds_ang": ["Si–N 2.90"]}, {"between": ["intermediate 6", "an adduct"], "is_a_saddle": true, "energy_kJ_per_mol": 52.0, "changing_bonds_ang": ["Si–F 2.67"]}, {"between": ["intermediate 2", "an adduct"], "is_a_saddle": true, "energy_kJ_per_mol": 68.1, "changing_bonds_ang": ["N–H 2.30", "N–H 2.20"]}]}, "starts_in_the_search": 10460, "series": ["Si–NHSiH₃, with NH₂ or OH on the centre, in which what changes is the number of OH groups on the centre", "Si(NH₂)₂(OH)–NHSiH₃ with each etchant"], "structures_ang": {"the separate cluster": ["N -0.468 0.579 2.081", "Si -0.015 0.574 0.437", "N 1.290 1.677 0.331", "O -1.118 1.071 -0.710", "N 0.180 -1.072 -0.034", "Si -0.251 -1.839 -1.521", "H -0.494 1.441 2.620", "H -1.112 -0.114 2.453", "H 1.650 1.953 -0.581", "H 2.042 1.643 1.017", "H -1.260 2.024 -0.802", "H 0.674 -1.667 0.631", "H -1.722 -1.955 -1.709", "H 0.326 -3.207 -1.509", "H 0.279 -1.109 -2.703"], "the reactants' complex": ["N 2.751 0.977 0.744", "Si 1.215 0.565 0.169", "N -0.067 0.851 1.448", "O 1.102 -1.017 -0.166", "N 0.798 1.580 -1.124", "Si 1.818 2.575 -2.113", "F 0.293 -2.726 1.453", "F -2.518 0.325 0.572", "N -2.066 -2.272 0.231", "O -2.021 0.837 -1.906", "O 0.223 -1.138 3.503", "O -0.687 -1.585 -2.327", "H 2.999 1.931 1.000", "H 3.329 0.296 1.232", "H -1.056 0.672 1.099", "H 0.066 0.228 2.276", "H 0.813 -1.723 0.516", "H -0.172 1.502 -1.457", "H 2.552 3.576 -1.298", "H 2.830 1.791 -2.868", "H 0.942 3.279 -3.080", "H -0.045 1.816 1.797", "H -1.220 -2.537 0.794", "H -1.805 -2.323 -0.767", "H -2.845 -2.905 0.427", "H -2.330 -1.270 0.437", "H -2.796 1.175 -2.376", "H -2.311 0.679 -0.961", "H -1.190 -0.740 -2.308", "H 1.085 -1.154 3.945", "H 0.281 -1.828 2.785", "H 0.034 -1.436 -1.680"], "saddle 1": ["N 0.692 -0.392 -1.356", "Si 0.795 -0.167 0.343", "N -0.550 0.936 0.950", "O 2.114 0.803 0.556", "N 1.101 -1.401 1.475", "Si 2.445 -1.538 2.561", "F -1.280 -1.413 0.099", "F -2.016 2.270 -0.846", "N -2.918 -0.120 -1.521", "O 0.029 2.178 -2.464", "O -1.387 -3.712 1.289", "O 2.043 3.109 -0.884", "H 0.049 -1.105 -1.692", "H 1.595 -0.484 -1.824", "H -1.061 1.503 0.211", "H -1.275 0.376 1.412", "H 2.163 1.645 0.035", "H 0.419 -2.157 1.521", "H 3.747 -1.635 1.853", "H 2.534 -0.389 3.498", "H 2.240 -2.779 3.348", "H -0.186 1.603 1.639", "H -2.322 -0.735 -0.898", "H -2.740 -0.341 -2.506", "H -3.912 -0.270 -1.324", "H -2.651 0.887 -1.323", "H -0.783 2.338 -1.914", "H 0.254 1.248 -2.218", "H 2.826 3.287 -1.427", "H -1.413 -2.832 0.825", "H -1.880 -3.575 2.111", "H 1.327 2.865 -1.529"], "intermediate 1": ["N 0.089 -1.549 -0.856", "Si 0.658 0.099 -0.995", "N -1.245 0.673 -1.259", "O 0.738 0.973 0.433", "N 1.087 0.889 -2.482", "Si 2.658 0.933 -3.194", "F 2.286 -0.415 -0.785", "F -2.269 -0.311 2.712", "N -0.180 -1.811 2.052", "O -1.425 1.929 1.753", "O -3.246 -0.772 0.354", "O 2.065 -0.025 2.571", "H 0.771 -2.275 -1.067", "H -0.813 -1.811 -1.248", "H -1.575 0.434 -2.200", "H -1.362 1.686 -1.166", "H 1.691 0.387 1.750", "H 0.369 1.385 -3.005", "H 2.539 1.712 -4.457", "H 3.682 1.606 -2.351", "H 3.191 -0.410 -3.547", "H -1.919 0.231 -0.608", "H -0.240 -2.772 2.399", "H 0.682 -1.358 2.407", "H -0.134 -1.806 1.001", "H -1.021 -1.252 2.369", "H -0.078 1.351 0.847", "H -1.117 2.492 2.478", "H -4.121 -0.361 0.295", "H -2.944 -0.607 1.290", "H 2.947 -0.336 2.319", "H -1.764 1.094 2.190"], "saddle 2": ["N 1.166 -1.919 -0.070", "Si 1.396 -0.161 -0.457", "N -0.565 -0.063 -0.714", "O 1.318 0.828 0.870", "N 1.636 0.381 -2.078", "Si 3.155 0.554 -2.889", "F 3.088 -0.343 -0.244", "F -2.127 -0.483 1.646", "N 0.077 -2.114 2.294", "O -1.057 1.813 1.886", "O -1.409 2.839 -0.645", "O -4.173 0.131 0.147", "H 2.044 -2.443 -0.088", "H 0.515 -2.411 -0.689", "H -0.889 -0.641 -1.496", "H -0.866 0.903 -0.918", "H -3.423 -0.134 0.744", "H 0.823 0.635 -2.637", "H 2.852 1.035 -4.264", "H 4.059 1.545 -2.251", "H 3.902 -0.724 -3.010", "H -1.117 -0.348 0.117", "H -0.157 -3.070 2.572", "H 0.657 -1.708 3.033", "H 0.678 -2.049 1.085", "H -0.797 -1.564 2.220", "H 0.466 1.193 1.198", "H -1.055 2.170 2.786", "H -1.374 2.622 0.314", "H -2.349 2.972 -0.836", "H -4.935 -0.377 0.460", "H -1.540 0.933 1.915"], "intermediate 2": ["N -1.116 1.314 0.816", "Si 0.684 1.165 0.091", "N 0.480 -0.659 0.049", "O 1.186 1.809 1.546", "N 0.248 2.015 -1.337", "Si 1.265 2.326 -2.708", "F 2.297 0.985 -0.458", "F -1.413 -0.171 3.086", "N 2.136 -1.891 -1.960", "O 0.761 -1.520 2.802", "O -3.081 -1.744 1.940", "O -2.205 -1.548 -0.630", "H -1.844 0.979 0.177", "H -1.341 2.290 1.028", "H 1.129 -1.119 -0.649", "H -0.483 -0.962 -0.204", "H -2.605 -1.598 0.276", "H -0.705 2.363 -1.426", "H 0.426 3.043 -3.704", "H 2.434 3.183 -2.388", "H 1.774 1.082 -3.341", "H 0.675 -1.076 0.984", "H 2.065 -1.295 -2.789", "H 1.882 -2.837 -2.254", "H 3.126 -1.918 -1.707", "H -1.231 0.779 1.711", "H 2.146 1.902 1.628", "H -0.095 -1.031 2.982", "H -2.467 -1.117 2.430", "H -3.977 -1.429 2.127", "H -2.721 -0.874 -1.097", "H 0.567 -2.452 2.978"], "saddle 3": ["N 0.618 0.858 2.976", "Si -0.306 0.812 1.293", "N 1.374 1.313 0.509", "O -0.839 2.405 1.307", "N -0.839 -0.003 -0.144", "Si -2.263 -0.949 -0.333", "F -1.565 0.102 2.182", "F 1.116 -1.233 1.560", "N -0.657 0.557 -3.858", "O 1.567 0.619 -2.296", "O 2.009 -1.825 -0.861", "O -0.322 -3.174 2.486", "H 1.291 1.624 3.080", "H 1.127 -0.031 3.072", "H 0.219 -2.422 2.112", "H 1.667 2.256 0.782", "H 1.651 -1.612 0.039", "H -0.222 -0.012 -0.950", "H -2.286 -2.202 0.472", "H -3.503 -0.202 0.005", "H -2.341 -1.346 -1.765", "H 2.110 0.662 0.801", "H 1.377 1.277 -0.527", "H -0.498 0.615 -4.867", "H -1.295 1.320 -3.618", "H -1.761 2.529 1.570", "H 2.319 0.936 -2.817", "H -0.043 0.934 3.754", "H -1.169 -0.313 -3.690", "H -1.177 -3.099 2.037", "H 0.771 0.615 -2.924", "H 1.868 -1.011 -1.386"], "intermediate 3": ["N 2.091 -0.601 0.459", "Si 0.363 0.243 0.882", "N -1.392 0.819 1.501", "O -0.273 -0.032 -0.718", "N 0.913 1.902 0.382", "Si 1.068 2.337 -1.282", "F -0.115 -1.342 1.394", "F 0.956 0.522 2.466", "N -0.759 -3.630 -0.468", "O -0.923 3.833 1.318", "O 1.043 -2.204 -1.891", "O -2.887 -0.576 -0.982", "H 2.385 -1.220 1.219", "H 2.048 -1.176 -0.392", "H -1.586 0.439 2.431", "H -1.482 1.841 1.570", "H -1.906 -0.414 -0.934", "H 0.154 -0.758 -1.220", "H 1.823 1.376 -2.134", "H -0.239 2.596 -1.936", "H 1.833 3.619 -1.329", "H -2.144 0.489 0.886", "H -0.563 -4.576 -0.137", "H 0.379 -2.839 -1.463", "H -1.719 -3.629 -0.819", "H 1.643 2.293 0.979", "H -0.220 3.210 0.984", "H -2.996 -1.500 -0.716", "H -0.553 4.209 2.131", "H 0.944 -2.312 -2.848", "H 2.842 0.081 0.326", "H -0.730 -3.003 0.342"], "saddle 4": ["N 0.993 -1.189 1.259", "Si 1.281 0.708 0.837", "N 0.265 1.085 2.469", "O 1.434 2.387 0.513", "N -0.307 0.673 -0.186", "Si -0.534 1.916 -1.430", "F 2.667 0.639 1.826", "F 2.204 0.189 -0.503", "N 1.050 -1.530 -2.714", "O -1.862 -2.041 1.088", "O -1.402 -2.158 -1.676", "O -2.274 0.589 1.399", "H 1.423 -1.775 0.537", "H 1.444 -1.450 2.140", "H -0.763 1.037 2.325", "H 0.495 0.465 3.251", "H -0.505 -1.931 -2.082", "H -0.408 -0.241 -0.642", "H 0.655 2.111 -2.286", "H -1.640 1.423 -2.293", "H -0.965 3.183 -0.807", "H 0.483 2.034 2.782", "H 1.602 -2.360 -2.939", "H 0.985 -0.981 -3.574", "H 1.594 -0.976 -2.045", "H 2.320 2.741 0.660", "H -1.722 -2.109 0.117", "H 0.003 -1.492 1.321", "H -2.042 -1.613 -2.157", "H -1.289 0.682 0.525", "H -2.149 -1.096 1.225", "H -3.036 1.079 1.059"], "intermediate 4": ["N 0.375 -1.370 1.129", "Si 1.502 0.201 0.769", "N 0.180 1.265 1.683", "O 2.426 1.628 0.498", "N 0.498 0.453 -0.859", "Si 0.987 1.807 -1.916", "F 2.235 -0.154 2.263", "F 2.571 -0.816 -0.060", "N 0.627 -1.893 -2.551", "O -2.126 -1.747 -0.504", "O -3.006 -0.103 2.530", "O -2.096 0.755 0.198", "H -0.438 -1.530 0.509", "H 0.959 -2.208 1.058", "H -0.766 1.215 1.225", "H 0.068 0.987 2.662", "H -2.661 0.512 3.193", "H 0.548 -0.427 -1.444", "H 2.393 1.655 -2.335", "H 0.123 1.710 -3.120", "H 0.721 3.097 -1.251", "H 0.465 2.248 1.695", "H 0.624 -2.736 -1.972", "H -0.163 -1.978 -3.193", "H 1.475 -1.934 -3.121", "H 3.342 1.452 0.247", "H -2.222 -0.763 -0.278", "H 0.007 -1.368 2.085", "H -2.686 0.262 1.646", "H -0.523 0.569 -0.627", "H -2.765 -2.199 0.066", "H -2.674 1.408 -0.222"], "saddle 5": ["N 0.126 0.980 0.910", "Si 0.145 0.435 -0.977", "N 2.091 0.511 -0.953", "O 0.122 -1.173 -0.563", "N -1.812 0.582 -1.044", "Si -2.568 2.198 -1.263", "F 0.185 0.170 -2.655", "F 0.188 2.137 -1.299", "N 2.574 -0.333 2.074", "O -0.682 -2.017 1.562", "O 2.084 -2.688 -1.386", "O -2.921 -0.674 1.336", "H 0.959 0.588 1.394", "H 0.146 1.995 1.040", "H 2.468 0.374 -0.006", "H 2.473 1.388 -1.316", "H -2.095 -1.235 1.499", "H 1.298 -2.123 -1.091", "H -2.186 2.751 -2.575", "H -4.036 1.990 -1.226", "H -2.168 3.055 -0.132", "H 2.473 -0.252 -1.521", "H 3.520 0.047 2.166", "H 2.200 -0.393 3.025", "H 2.679 -1.298 1.750", "H -2.095 -0.038 -1.813", "H -0.271 -1.601 0.499", "H -2.984 -0.083 2.101", "H -0.809 -2.971 1.463", "H 1.808 -3.083 -2.225", "H -0.688 0.630 1.422", "H -2.222 0.131 -0.198"], "intermediate 5": ["N -1.750 -1.260 -1.266", "Si 0.159 -0.985 -0.939", "N 2.066 -0.954 -0.516", "O 0.114 0.585 -1.414", "N -0.270 -0.505 0.950", "Si -0.508 -1.793 2.167", "F 0.511 -1.658 -2.469", "F 0.167 -2.617 -0.322", "N -2.773 1.071 0.861", "O 1.963 1.365 -3.044", "O 2.167 1.295 1.483", "O 0.363 2.642 0.027", "H -2.074 -2.217 -1.098", "H -2.332 -0.634 -0.699", "H 2.298 -0.271 0.219", "H 2.589 -0.668 -1.348", "H 0.239 1.790 -0.571", "H 1.559 1.930 1.014", "H 0.747 -2.545 2.359", "H -0.862 -1.123 3.444", "H -1.636 -2.650 1.755", "H 2.437 -1.861 -0.223", "H -2.591 1.693 1.653", "H -2.898 1.677 0.047", "H -3.681 0.636 1.043", "H 0.468 0.139 1.273", "H 1.230 1.044 -2.403", "H 0.714 3.324 -0.563", "H 2.523 1.943 -2.507", "H 2.150 1.551 2.417", "H -1.957 -1.037 -2.243", "H -1.131 0.091 0.914"], "saddle 6": ["N 1.767 -1.508 -0.818", "Si 0.551 -0.024 -0.522", "N -0.655 1.170 0.333", "O 0.634 0.658 -1.981", "N 0.459 -1.195 1.731", "Si 1.604 -0.642 2.939", "F -0.725 -1.115 -0.673", "F 1.817 0.723 0.308", "N -2.013 0.524 2.924", "O -3.031 1.427 -1.444", "O 2.605 -0.153 -3.445", "O -1.417 0.699 -3.502", "H 2.265 -1.347 -1.706", "H 1.284 -2.407 -0.905", "H -1.037 0.876 1.257", "H -1.479 1.324 -0.274", "H -1.590 -0.208 -3.794", "H 2.224 -0.598 -4.216", "H 1.393 0.804 3.167", "H 2.972 -0.914 2.443", "H 1.439 -1.344 4.241", "H -0.214 2.083 0.473", "H -2.763 1.209 2.807", "H -2.472 -0.363 3.146", "H -1.503 0.802 3.767", "H 0.534 -2.192 1.516", "H -2.512 1.178 -2.255", "H -0.581 0.641 -2.899", "H -3.332 2.333 -1.608", "H 1.807 0.205 -2.920", "H 2.482 -1.615 -0.094", "H -0.513 -1.032 2.005"], "the products' complex": ["N 1.055 -2.343 1.658", "Si 1.974 -1.276 0.668", "N 1.022 0.251 1.427", "O 1.470 -0.706 -0.825", "N -0.070 3.567 -0.639", "Si -1.038 3.872 0.778", "F 3.359 -0.588 1.231", "F 2.844 -2.554 -0.029", "N -1.020 -2.425 -2.393", "O -1.515 -2.714 0.316", "O -0.646 0.949 -1.588", "O -1.891 0.017 0.730", "H 1.391 -3.296 1.778", "H 0.598 -2.016 2.507", "H -0.003 0.196 1.283", "H 1.180 0.350 2.435", "H -0.413 1.862 -1.278", "H -0.280 4.144 -1.457", "H -0.951 5.265 1.297", "H -2.452 3.595 0.432", "H -0.577 2.949 1.841", "H 1.329 1.130 1.001", "H -1.628 -2.935 -3.036", "H -1.121 -1.431 -2.613", "H -0.059 -2.680 -2.633", "H 1.756 -1.248 -1.575", "H -1.336 -2.655 -0.669", "H -0.625 -2.672 0.735", "H 0.136 0.398 -1.365", "H 0.942 3.582 -0.496", "H -1.578 0.374 -0.133", "H -1.853 -0.961 0.611"], "intermediate 6": ["N 2.474 1.702 -0.225", "Si 0.537 1.613 0.366", "N -1.276 1.822 1.079", "O 0.073 1.207 -1.104", "N 0.940 0.497 1.634", "Si 2.376 -0.349 2.094", "F -2.732 -0.506 0.729", "F 0.754 3.222 0.716", "N -0.876 -2.287 0.446", "O -1.602 -1.655 -3.337", "O 0.699 -1.304 -1.700", "O -2.361 0.397 -1.743", "H 2.829 0.824 -0.617", "H 2.506 2.375 -0.996", "H -1.304 2.149 2.050", "H -1.785 2.519 0.528", "H -1.445 0.757 -1.530", "H 0.513 -0.336 -1.500", "H 2.939 -1.151 0.974", "H 3.459 0.569 2.540", "H 2.025 -1.258 3.211", "H -1.834 0.942 1.023", "H -0.360 -2.433 1.318", "H -0.222 -1.960 -0.305", "H -1.291 -3.180 0.162", "H 0.153 0.238 2.229", "H -2.109 -2.444 -3.096", "H -2.639 0.019 -0.872", "H -1.965 -0.927 -2.761", "H 0.020 -1.536 -2.369", "H 3.156 2.032 0.464", "H -1.652 -1.557 0.593"]}, "run_times": ["search by a learned potential (OrbMol-v2) plus a model of solvation (32 atoms): 1,274 s on 32 vCPUs (AMD EPYC).", "convergence of saddles, with the descents to their ends, by B3LYP-D4 in C-PCM water, in PySCF, 16 runs (32 atoms): 358 to 1,475 s each on 16 vCPUs (AMD EPYC, Intel Xeon).", "relaxation of the lowest candidates by B3LYP-D4 in C-PCM water, in PySCF, 8 runs (32 atoms): 287 to 566 s each on 16 vCPUs (AMD EPYC, Intel Xeon).", "vibrations by B3LYP-D4 in C-PCM water, in PySCF, 14 runs (32 atoms): 497 to 1,093 s each on 32 vCPUs (AMD EPYC, Intel Xeon).", "search by a learned potential (OrbMol-v2) plus a model of solvation, 2 runs (15 to 17 atoms): 139 to 483 s each on 16 vCPUs (AMD EPYC).", "relaxation of the lowest candidates by B3LYP-D4 in C-PCM water, in PySCF, 5 runs (2 to 17 atoms): 12 to 186 s each on 4 vCPUs (AMD EPYC).", "vibrations by B3LYP-D4 in C-PCM water, in PySCF, 2 runs (15 to 17 atoms): 123 to 161 s each on 16 vCPUs (AMD EPYC).", "search by a learned potential (OrbMol-v2) plus a model of solvation, 3 runs (2 to 10 atoms): 11 to 41 s each on 4 vCPUs (AMD EPYC).", "vibrations by B3LYP-D4 in C-PCM water, in PySCF, 3 runs (2 to 10 atoms): 7 to 106 s each on 4 vCPUs (AMD EPYC).", "def2-TZVPD single points in PySCF, in four functionals in SMD water, and in ωB97M-V also in C-PCM and a vacuum, 14 runs (32 atoms): 502 to 1,237 s each on 8 vCPUs (AMD EPYC, Intel Xeon).", "def2-TZVPD single points in PySCF, in four functionals in SMD water, and in ωB97M-V also in C-PCM and a vacuum, 5 runs (2 to 17 atoms): 11 to 171 s each on 4 vCPUs (AMD EPYC)."]}